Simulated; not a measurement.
{"formula": "AgGa2AsSe2", "space_group": "I-4m2", "property": "point defect", "of": {"defect": "C on As's site"}, "method": {"name": "r²SCAN+rVV10 supercell at one k-point, searched from several starting structures in PBEsol, corrected for its size, and set against HSE06's band edges", "program": "VASP 6.6.1, with our DFT code for the band edges and the permittivity, and pydefect 0.10.1 for the correction", "known_error": "Twenty-four acceptors' levels were 0.26 eV from measured ones on average, and mostly too deep; formation energies were 0.5 eV off for Schottky and Frenkel pairs, nearly all in halides, and a like calculation of neutral oxygen vacancies was 0.8 eV off."}, "notes": ["Charges from +1 to −1 were calculated, in a supercell of 54 atoms whose images lie 11.9 Å apart. There, at one mean-value k-point, away from Γ, VASP relaxed seven defect structures with PBEsol, and then, with r²SCAN+rVV10, the best at each charge that the defect held. A relaxation stops, often at its first step in the second functional, once it is predicted to gain under 4 meV more in the first or 8 meV in the second, and that gain is counted. One that runs out of steps may have up to 50 meV left. The size correction (after Kumagai and Oba) uses a static permittivity of 9.8 to 11.4 by axis, from our DFT code's perturbation theory with r²SCAN. That functional gives this crystal a direct gap of only 0.40 eV, so the permittivity is a rough one, from a coarse k-mesh that avoids the points of high symmetry.", "Only the nearest neighbours are listed, so longer bonds may be left out.", "The remaining notes are on the crystal's structure and ground state.", "r²SCAN+rVV10 puts Cu's and Ag's filled d levels too high, so such a compound's gap is typically 0.6 to 1.1 eV too narrow, and can close."], "structure": {"cell": {"a": 3.963, "c": 18.236}, "sites": [["Ag", "2a", 0, 0, 0], ["Ga", "4e", 0, 0, 0.3273], ["As", "2c", 0, 0.5, 0.25], ["Se", "4f", 0, 0.5, 0.5946]], "relaxed_in": "r²SCAN+rVV10", "starting_structure": "a calculated one, made by putting other elements into a structure from the Materials Project or the Crystallography Open Database and relaxing it with the learned potential PET-OMat"}, "values": {"host_band_gap_eV": 0.92, "stable_charges": [0, -1], "transition_levels": [{"charges": "0/-1", "above_valence_band_eV": 0.06, "below_conduction_band_eV": 0.86, "kind": "shallow acceptor"}], "formation_energy_with_fermi_level_at_valence_band_top_eV": {"0": 2.43, "-1": 2.48}, "formation_energy_with_fermi_level_in_mid_gap_eV": 2.03, "growth_for_these_energies": {"favours_the_defect": "most", "chemical_potentials_from_elements_at_0_K_eV": {"C": 0.0, "As": -0.12}, "in_equilibrium_with": ["the phases into which the crystal would decompose, in its place", "elemental Ag", "elemental C", "solid GaAs from the Materials Project", "solid AgGaSe₂ from the Materials Project", "solid Ga₂Se₃ from the Materials Project"]}}, "ground_state": {"method": "r²SCAN+rVV10", "program": "our DFT code", "energy_above_hull_meV_per_atom": 24, "magnetic_order": "none"}, "notes_on_the_results": {"notes": ["Aligned by the mean electrostatic potential, HSE06's valence-band top lies 0.29 eV below r²SCAN+rVV10's, and its conduction-band bottom 0.28 eV above r²SCAN+rVV10's, whose gap is 0.34 eV with the supercell's settings. Unless it is said below, a deep level stays put while those edges move, so its depth changes by that edge's shift.", "The level (0/−1) is shallow: no deeper state of its hole was found by a search that began in PBEsol, and a hydrogen-like model with a calculated band mass of 0.49 free-electron masses binds it by roughly 0.057 eV.", "At a charge of −1, it has 4 Ga at 2.03 Å, where As had 4 Ga at 2.43 Å.", "These energies put the crystal 24 meV per atom above its competing phases of other formulas, which is within the functional's error, so it is taken as level with them, which narrows the chemical potentials' range or fixes them."]}, "run_times": {"this_property": ["Our DFT code, r²SCAN single point, 2 runs (6 atoms): 11 s (256 k-points) and 16 s (64 k-points) on 4 vCPUs.", "Our DFT code, r²SCAN single point with band energies, 4 runs (6 atoms): from 9 s (243 k-points, bands at 3 k-points) to 15 s (243 k-points, bands at 87 k-points) on 4 vCPUs, summing to 43 s.", "Our DFT code, HSE06 single point, 2 runs (6 atoms, 147 k-points): 32 to 40 s each on 16 vCPUs (AMD EPYC).", "Our DFT code, r²SCAN DFPT permittivity and Born charges with their ground state (6 atoms, 64 k-points): 4.3 min on 4 vCPUs (AMD EPYC).", "Our DFT code, r²SCAN DFPT Γ-point phonons with their ground state (6 atoms, 64 k-points): 12 min on 4 vCPUs (AMD EPYC).", "pydefect, finite-size charge corrections, 6 runs: 2 to 3 s each on 4 vCPUs (AMD EPYC), summing to 17 s.", "Its runs, timed or not, include those on the perfect crystal, and any on an element, but not those behind its hull of competing phases."]}}